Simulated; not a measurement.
{"formula": "Ca2ZrSnN4", "space_group": "P2/m", "property": "infrared spectrum", "method": {"name": "r²SCAN, from the harmonic vibrations at Γ and the Born charges", "program": "dft", "known_error": "In our tests of r²SCAN on 200 measured infrared and Raman lines of 41 crystals, half of the frequencies were within 1.6% and nine in ten within 7%, soft ones worst, but no intensity was compared with a measurement."}, "notes": ["By symmetry, the optical modes are 4Ag + 2Bg, seen in Raman spectra alone; and 5Au + 10Bu, seen in infrared spectra alone.", "Only a few kinds of bond are examined in naming a mode's motion, so it may also stretch others.", "The lines are at their harmonic, transverse frequencies. Stability away from Γ wasn't calculated. Intensities are areas, averaged over directions and for a mole of the formula as it's written. A relative one has the largest as 100, and is null where symmetry forbids the line. Brackets give the direction of the field that is absorbed. Only the main shares of the kinetic energy are given.", "The values leave out spin–orbit coupling.", "The remaining notes are on the crystal's structure and ground state.", "The gap in r²SCAN is typically 20 to 30% too narrow, by our tests."], "caution": "Some of these results are doubtful; see the notes after them.", "structure": {"cell": {"a": 5.753, "b": 3.295, "c": 5.936, "beta": 109.8}, "sites": [["Ca", "1a", 0, 0, 0], ["Ca", "1e", 0.5, 0.5, 0], ["Zr", "1f", 0, 0.5, 0.5], ["Sn", "1g", 0.5, 0, 0.5], ["N", "2m", 0.2312, 0, 0.7209], ["N", "2n", 0.2628, 0.5, 0.2844]], "relaxed_in": "r²SCAN", "starting_structure": "a calculated one from the Alexandria database"}, "values": {"infrared_active_lines": 15, "strongest_line_cm-1": 284, "its_intensity_km_per_mol": 4123, "total_intensity_km_per_mol": 13831, "highest_polar_longitudinal_frequency_cm-1": 617, "lines": [{"frequency_cm-1": 88, "symmetry": "Au (∥ b)", "relative_intensity": 20, "raman_active": false, "kinetic_energy": "Zr 70%, Sn 16%"}, {"frequency_cm-1": 104, "symmetry": "Bu (⊥ b)", "relative_intensity": 8, "raman_active": false, "kinetic_energy": "Sn 50%, Zr 28%, Ca 15%"}, {"frequency_cm-1": 125, "symmetry": "Bu (⊥ b)", "relative_intensity": 12, "raman_active": false, "kinetic_energy": "Ca 47%, Zr 36%"}, {"frequency_cm-1": 154, "symmetry": "Au (∥ b)", "relative_intensity": 2, "raman_active": false, "kinetic_energy": "Ca 55%, Sn 41%"}, {"frequency_cm-1": 190, "symmetry": "Bu (⊥ b)", "relative_intensity": 0, "raman_active": false, "kinetic_energy": "Ca 40%, Sn 35%, Zr 19%"}, {"frequency_cm-1": 199, "symmetry": "Au (∥ b)", "relative_intensity": 0, "raman_active": false, "kinetic_energy": "Ca 94%"}, {"frequency_cm-1": 259, "symmetry": "Bu (⊥ b)", "relative_intensity": 82, "raman_active": false, "kinetic_energy": "N 56%, Ca 36%"}, {"frequency_cm-1": 269, "symmetry": "Bu (⊥ b)", "relative_intensity": 15, "raman_active": false, "kinetic_energy": "Ca 66%"}, {"frequency_cm-1": 284, "symmetry": "Au (∥ b)", "relative_intensity": 100, "raman_active": false, "kinetic_energy": "N 75%, Ca 19%", "motion": "stretches Zr–N"}, {"frequency_cm-1": 296, "symmetry": "Bu (⊥ b)", "relative_intensity": 52, "raman_active": false, "kinetic_energy": "Ca 60%, N 33%"}, {"frequency_cm-1": 346, "symmetry": "Bu (⊥ b)", "relative_intensity": 9, "raman_active": false, "kinetic_energy": "Ca 64%, N 23%"}, {"frequency_cm-1": 357, "symmetry": "Ag", "relative_intensity": null, "raman_active": true, "kinetic_energy": "N 100%", "motion": "stretches Sn–N"}, {"frequency_cm-1": 387, "symmetry": "Bg", "relative_intensity": null, "raman_active": true, "kinetic_energy": "N 100%", "motion": "stretches Sn–N"}, {"frequency_cm-1": 392, "symmetry": "Bu (⊥ b)", "relative_intensity": 3, "raman_active": false, "kinetic_energy": "N 64%, Zr 16%", "motion": "stretches Zr–N"}, {"frequency_cm-1": 398, "symmetry": "Au (∥ b)", "relative_intensity": 6, "raman_active": false, "kinetic_energy": "N 95%", "motion": "stretches Sn–N"}, {"frequency_cm-1": 409, "symmetry": "Bu (⊥ b)", "relative_intensity": 23, "raman_active": false, "kinetic_energy": "N 59%, Zr 16%", "motion": "stretches Sn–N"}, {"frequency_cm-1": 432, "symmetry": "Bg", "relative_intensity": null, "raman_active": true, "kinetic_energy": "N 100%", "motion": "stretches Zr–N"}, {"frequency_cm-1": 434, "symmetry": "Ag", "relative_intensity": null, "raman_active": true, "kinetic_energy": "N 100%", "motion": "stretches Zr–N"}, {"frequency_cm-1": 488, "symmetry": "Bu (⊥ b)", "relative_intensity": 3, "raman_active": false, "kinetic_energy": "N 98%", "motion": "stretches Zr–N"}, {"frequency_cm-1": 560, "symmetry": "Ag", "relative_intensity": null, "raman_active": true, "kinetic_energy": "N 100%", "motion": "stretches Sn–N"}, {"frequency_cm-1": 623, "symmetry": "Ag", "relative_intensity": null, "raman_active": true, "kinetic_energy": "N 100%", "motion": "stretches Zr–N"}]}, "ground_state": {"method": "r²SCAN", "program": "dft", "energy_above_hull_meV_per_atom": 51, "magnetic_order": "none"}, "notes_on_the_results": {"notes": ["The second strongest line, at 259 cm⁻¹, is 82% as strong as the strongest, so a small error could make them change places.", "The Born charges, as means over directions and each element's atoms, are 2.60 for Ca, 5.45 for Zr, 3.97 for Sn and −3.65 for N. A line's dipole needn't follow from the mean Born charges, since their principal values run from 2.10 to 3.38 for Ca, from 3.51 to 6.83 for Zr, from 2.47 to 5.02 for Sn and from −4.50 to −2.92 for N."]}, "run_times": {"this_property": ["r²SCAN DFPT Γ-point phonons, permittivity and Born charges with their ground state (8 atoms, 140 k-points, 350-point k-mesh for the density and further k-points of its own for the field's response): 88 s on 16 vCPUs (Intel Xeon)."]}}